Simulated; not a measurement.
{"formula": "Cs5KH6", "space_group": "C2/m", "property": "spin–orbit splittings at the band edges", "method": {"name": "r²SCAN with spin–orbit coupling", "program": "dft", "known_error": "In our tests on 11 semiconductors with no atom heavier than tellurium, r²SCAN's split-off energies were typically 5% under the measured ones (in Carrier and Wei, arXiv:cond-mat/0403409), while its gaps are usually too narrow, and its spin splittings have had only one test against measurement (Sakano et al., arXiv:1205.3005)."}, "notes": ["The bands, and so the gap, were made self-consistent with spin–orbit coupling, with no atom moved.", "The crystal has an inversion, which with time reversal keeps every level twofold, so no band's spins are split.", "Coordinates of k are in the reciprocal axes of the conventional cell.", "The remaining notes are on the crystal's structure and ground state.", "The gap in r²SCAN+rVV10 is typically 20 to 30% too narrow, by our tests."], "structure": {"cell": {"a": 7.583, "b": 13.111, "c": 7.56, "beta": 109.52}, "sites": [["Cs", "2a", 0, 0, 0], ["Cs", "4g", 0, 0.331, 0], ["Cs", "4h", 0, 0.1665, 0.5], ["K", "2d", 0, 0.5, 0.5], ["H", "4i", 0.2675, 0, 0.7411], ["H", "8j", 0.2362, 0.3434, 0.739]], "relaxed_in": "r²SCAN+rVV10", "starting_structure": "a calculated one from the Alexandria database"}, "values": {"r²SCAN_gap_without_the_coupling_eV": 2.7, "r²SCAN_gap_with_the_coupling_eV": 2.7, "valence_top_at": "zone-boundary point k = (0, 1, 0)", "conduction_bottom_at": "Γ", "valence_spin_splitting_meV": 0, "valence_spin_splitting_coefficient_α_eV_Å": 0, "conduction_spin_splitting_meV": 0, "conduction_spin_splitting_coefficient_α_eV_Å": 0}, "ground_state": {"method": "r²SCAN+rVV10", "program": "dft", "energy_above_hull_meV_per_atom": 15, "magnetic_order": "none"}, "notes_on_the_results": {"notes": ["Without the coupling, neither edge is a threefold level that lies clear of the other bands, so no split-off energy is given."]}, "run_times": {"this_property": ["r²SCAN single point, 2 runs (12 atoms): 5 s (3×3×3 k-mesh) and 15 s (5×5×5 k-mesh) on 4 vCPUs (AMD EPYC).", "r²SCAN single point with band energies (12 atoms, 3×3×3 k-mesh, bands at 76 k-points): 5 s on 16 vCPUs (Intel Xeon).", "r²SCAN single point with band energies (12 atoms, 3×3×3 k-mesh, bands at 18 k-points): 11 s on 4 vCPUs (AMD EPYC).", "r²SCAN+SOC single point with band energies (12 atoms, 3×3×3 k-mesh, with a search for the band edges over many further k-points): 7 s on 16 vCPUs (Intel Xeon).", "Together these used 5.3 vCPU-minutes."]}}